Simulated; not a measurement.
{"formula": "Ba5InGe2", "space_group": "I4/mcm", "property": "orbital make-up of the electronic states", "method": {"name": "r²SCAN, with Löwdin's projections of the states", "program": "our DFT code", "known_error": "In our tests on 61 crystals, our DFT code and VASP agreed within 0.05 eV on a centre and 1 point on a share nine times in ten, but another choice of orbitals often changes a share by 10 to 60% of itself, and typically moves a centre by 0.1 eV, or by 0.3 for an early metal's d and 0.7 for a metal's p."}, "notes": ["Our DFT code projects the states on free atoms' orbitals, made orthogonal by Löwdin's method, and our own script averages over energy, so counts and shares are approximate.", "A shell's centre is the mean energy of the middle 80% of its filled states, over all its element's atoms, and its marks are the means around their 10% and 90% points. Its count includes its share of the bonds, so a formally empty shell has one too.", "Energies are from the Fermi level, and states are counted down to −17 eV. A shell may have gaps between its marks, so its centre is a mean and needn't be a level. Weight in a distant band can pull a mark far out, and the centre too.", "Densities of states are of both spins, and are converged to about 5%, except beside narrow peaks and in dips. Those at the Fermi level are averaged over about 0.1 eV, so beside a steep edge they take in its tail.", "The rest of the states lies in shells that aren't named, such as most elements' outer s, or in no orbital, as between the atoms. Most metals' empty p shells aren't projected on, so their neighbours' counts and shares take in part of that weight.", "The empty d shell of Ba is projected on for the shares, and not for the counts.", "The d shell of Ba is wide enough to take in part of the neighbours' states, so its weight at the Fermi level can be too high.", "These states are calculated without spin–orbit coupling, which would split Ba 5p and In 5p."], "caution": "The crystal's structure or ground state is in some doubt; see the notes after the results.", "structure": {"cell": {"a": 8.718, "c": 17.383}, "sites": [["Ba", "4c", 0, 0, 0], ["Ba", "16l", 0.1758, 0.6758, 0.1346], ["In", "4a", 0, 0, 0.25], ["Ge", "8h", 0.3931, 0.8931, 0]], "relaxed_in": "r²SCAN", "starting_structure": "a calculated one from the Alexandria database"}, "values": {"filled_shells": {"Ba 5p": {"electrons_per_atom": 6.0, "centre_eV": -14.21, "lower_mark_eV": -14.6, "upper_mark_eV": -14.0}, "In 5s": {"electrons_per_atom": 1.7, "centre_eV": -4.9, "lower_mark_eV": -5.4, "upper_mark_eV": -4.0}, "In 5p": {"electrons_per_atom": 3.2, "centre_eV": -0.79, "lower_mark_eV": -2.6, "upper_mark_eV": -0.3}, "Ge 4s": {"electrons_per_atom": 1.7, "centre_eV": -7.51, "lower_mark_eV": -8.6, "upper_mark_eV": -5.9}, "Ge 4p": {"electrons_per_atom": 4.0, "centre_eV": -1.33, "lower_mark_eV": -4.0, "upper_mark_eV": -0.4}}, "states_at_the_fermi_level_per_eV_per_atom": 0.42, "mean_states_per_eV_per_atom_in_ranges_from_the_fermi_level": {"−1.5 to 0 eV": 0.83, "−0.3 to 0 eV": 0.48, "0 to 0.3 eV": 0.45, "0 to 1.5 eV": 0.97}, "shares_at_the_fermi_level_percent": {"Ba 5d": 40, "In 5p": 28, "Ge 4p": 22, "the rest": 10}, "states_at_the_fermi_level_per_eV_per_atom_of_its_element": {"Ba 5d": 0.27, "In 5s": 0.007, "In 5p": 0.95, "Ge 4s": 0.006, "Ge 4p": 0.36}}, "ground_state": {"method": "r²SCAN", "program": "our DFT code", "energy_above_hull_meV_per_atom": 32, "magnetic_order": "ferromagnetic"}, "notes_on_the_results": {"notes": ["Within 1.5 eV of the Fermi level the density of states, per eV and atom and averaged over about 0.1 eV, is highest (1.83) at +1.20 eV. Within 1.5 eV of the Fermi level it is lowest (0.27) at −1.25 eV.", "The remaining notes are on the crystal's structure and ground state.", "DFT often gives a metal weak moments that the real one lacks, so this one's may not be real."]}, "run_times": {"this_property": ["Our DFT code, r²SCAN single point with density of states, 2 runs (16 atoms, 5×5×5 k-mesh, 9×9×9 k-mesh for the density of states, spin-polarised): 2.2 min each on 16 vCPUs (AMD EPYC).", "Of these, the runs added for the analysis of the shells (methods run: r²SCAN) used 35 vCPU-minutes.", "Of these, the runs added for the analysis of the Fermi level (methods run: r²SCAN) used 35 vCPU-minutes.", "A calculation may also rest on runs that weren't added for it."]}}